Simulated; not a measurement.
{"film": "amorphous In–Ga–Zn oxide (In:Ga:Zn = 2:2:1)", "defect": "one added H", "method": "Plane-wave PAW DFT in VASP 6.6.1, with the potentials In_d, Ga_d_GW, Zn, O and H, at 450 eV, in a periodic amorphous cell of about 72 metal atoms, made self-consistent at the one k-point (¼, ¼, ¼). Each run begins with a rough one in PBEsol, which in a charged cell gives a BRMIX warning, as it starts from neutral atoms. Every run is a single point at a structure that r²SCAN relaxed in our DFT code, in a cell that a learned potential had quenched. A defect's structure is a minimum from a search about one site. It needn't be the lowest there, nor its charge the stable one. The cell has one defect for about 100 O, and a uniform background cancels any charge. Its O are matched to the perfect film's by the least movement, which also names any vacant site, and a distance from the defect is from the nearest of that site and its H. r²SCAN and LAK are meta-GGAs, and HSE06 is a screened hybrid. A shift is a core electron's binding energy, as XPS sees it, less its element's mean in the perfect cell. An initial-state shift has no hole, and is that of the depth of r²SCAN's 1s level, for the metals too. A shift with the hole comes from the cost in total energy of taking an electron from one atom's O 1s, In 3d, Ga 2p or Zn 2p shell and out of the cell, while the valence electrons relax, without spin, and the atoms and the other core electrons are held. That cost less the 1s level's depth is set against its mean over eight O, or two atoms of that metal, drawn at random from the perfect cell, and the difference is added to the initial-state shift. A defect's cell is aligned with the perfect one on the levels of the half of the atoms that lie furthest from the defect. The atoms described are any hydroxyl's O, the nearest metal to any H on metal and, where electrons are trapped, the nearby metal or pair of metals whose spheres gain most s electrons in r²SCAN. Beside an H, those must also match the metals that hold the electrons in our DFT code. If that leaves no O or no metal, the most changed one is added, which is that within 4 Å whose 1s level the defect moves most, up or down. In, Ga and Zn count as bonded to O within 2.65, 2.35 and 2.5 Å, and to H within 2.45, 2.2 and 2.25, and H to O within 1.3.", "film's_making": "The film is modelled by 8 cubic, periodic and stoichiometric cells of 168 atoms, with no surface and no hydrogen of their own. A learned potential cooled each from a melt, at 10 K/ps from 1,900 to 700 K, at no pressure. r²SCAN relaxed the cells to zero pressure, though a cube keeps a shear stress of about 1 GPa, and aged them: it put a vacancy (neutral, and +2) or a proton at each O, or a hydride beside each metal atom, relaxed, undid that and relaxed again, and kept any form that was over 0.04 eV lower with no O–O or metal–metal bond. A wider search can still find lower ones. A sputtered or ALD film isn't made so, and its structure may differ.", "known_errors": "An initial-state shift can have the wrong sign beside a defect: in our first 450 or so defects, r²SCAN's hole added 0.4 to 1.0 eV at a hydroxyl, and took 0.3 to 1.0 eV from a metal with trapped electrons, 0.2 ± 0.1 from a hydride's metal and 0.1 ± 0.2 from an O beside a vacancy. Beside a charged defect that was alone, with no free carriers, the shifts would be roughly 0.2 eV higher for each positive charge and lower for each negative one, which can be 100% of them, and that isn't added. The few drawn atoms leave the zero of the shifts with a hole unsure by about 0.04 eV, or 8% of a shift of 0.5 eV. In five defects' cells, a cutoff of 600 eV or four k-points moved r²SCAN's shifts by at most 0.01 eV, or 2% of their mean size. Between gases, such shifts were within about 5% of those of PySCF with all electrons, though each metal had only two or three gases. No larger cell was tried, and no second code has repeated a film.", "lab_check": "Against hydroxyls' measured O 1s shifts in eight crystalline hydroxides and oxyhydroxides, r²SCAN's were 14% (0.16 eV) off on average, mostly too small, which passes our bar of 25%. LAK's and HSE06's were 12% off. In amorphous InGaZnO₄, ZnGa₂O₄ and ZnAl₂O₄, seven separations of O 1s from a metal's line, less the same in that metal's own oxide, were 92% (0.23 eV) off in r²SCAN, which misses that bar, though the sources themselves scatter by 0.1 to 0.3 eV. The shifts of metal–metal bonds in GaSe and InSe had the right sign and were 33% too small, but are too few for a test. No shift at a vacancy or a hydride was checked.", "series": "XPS shifts: added H atoms in amorphous In–Ga–Zn oxide (In:Ga:Zn = 2:2:1)", "cell": {"name": "cell 2, site 91", "atoms_with_no_defect": "In28 Ga28 Zn14 O98", "side_Å": 12.9, "film's_density_g/cm³": 5.88}, "charge": "+1", "hydrogen_is": "a hydroxyl", "atoms_within_4_Å_of_the_defect_or_described_below,_by_their_numbers_in_this_cell,_xyz_in_Å": "H 168: 0.00 0.00 0.00; O 87: -0.95 0.07 0.19; O 122: 1.43 1.34 -1.07; Ga 33: -1.19 2.01 0.40; O 76: 0.04 -1.38 -1.96; O 74: 0.70 -0.31 2.28; In 0: -0.90 -1.83 1.66; In 19: -1.71 -0.36 -2.01; In 13: 1.81 -0.44 -2.36; O 91: 2.86 -0.93 -0.62; O 117: -0.03 2.54 1.82; O 73: 0.46 -3.07 0.59; O 108: -2.43 1.52 -1.50; Ga 35: 1.16 1.43 2.70; Zn 66: 3.04 1.48 0.07; Zn 68: -0.04 -3.27 -1.42; O 129: -0.65 3.44 -0.67; Ga 51: 0.97 3.00 -1.73; O 81: -2.84 2.06 1.24; In 20: 2.58 -2.74 0.35; O 148: 2.91 1.44 2.05; O 116: -2.55 -1.04 2.78", "about_this_form": ["The film doesn't go back once this defect is undone, so its changes include a lasting rearrangement."], "atoms": [{"line": "O 1s of atom 87", "is": "a hydroxyl's O", "neighbours_(and_how_many_O_each_metal_has)": "Ga at 1.96 Å (5 O), In at 2.37 Å (5 O), In at 2.40 Å (6 O); H at 0.976 Å", "from_the_defect_Å": 0.98, "in_the_perfect_film": "Ga at 1.87 Å (4 O), In at 2.12 Å (5 O), In at 2.15 Å (5 O)", "moved_from_there_Å": 0.19, "initial-state_shift_in_r²SCAN_eV": 1.25, "of_which_the_change_from_the_perfect_film_eV": 1.43, "shift_with_the_hole_eV": {"r²SCAN": 1.81, "LAK": 1.94, "HSE06": 1.86}}, {"line": "In 3d of atom 19", "is": "the most changed metal within 4 Å", "neighbours": "O at 2.02, 2.07, 2.09, 2.23 and 2.37 Å; nearest metal Ga at 3.28 Å", "from_the_defect_Å": 2.66, "in_the_perfect_film": "O at 2.06, 2.06, 2.07, 2.15 and 2.24 Å; nearest metal Ga at 3.32 Å", "moved_from_there_Å": 0.11, "initial-state_shift_in_r²SCAN_eV": 0.4, "of_which_the_change_from_the_perfect_film_eV": 0.64, "shift_with_the_hole_eV": {"r²SCAN": 0.39, "LAK": 0.38, "HSE06": 0.43}}], "other_atoms_within_4_Å": {"columns": "the atom (and its neighbours), its distance from the defect in Å, its initial-state shift in r²SCAN, and the change in that from the perfect film, in eV", "rows": ["O 122 (InGaZn) 2.23 -0.04 0.00", "Ga 33 (5 O, was 4 O) 2.37 0.43 0.23", "O 76 (In2Zn) 2.39 -0.36 -0.11", "O 74 (InGa2) 2.40 -0.25 -0.13", "In 0 (6 O, was 5 O) 2.63 0.46 0.13", "In 13 (5 O, was 4 O) 3.01 0.16 0.25", "O 91 (In3) 3.07 -0.02 0.03", "O 117 (InGa2) 3.12 0.10 -0.07", "O 73 (In3Zn) 3.16 0.18 0.02", "O 108 (In3Ga, was In3) 3.23 0.13 0.50", "Ga 35 (4 O) 3.27 0.00 -0.08", "Zn 66 (4 O) 3.38 -0.04 0.13", "Zn 68 (4 O) 3.56 -0.17 -0.04", "O 129 (In2Ga2) 3.57 0.13 0.04", "Ga 51 (5 O, was 4 O) 3.60 -0.14 0.05", "O 81 (In2Ga) 3.73 0.45 0.26", "In 20 (6 O, was 5 O) 3.78 0.20 0.05", "O 148 (Ga2Zn) 3.84 0.26 -0.04", "O 116 (In3Ga) 3.91 -0.13 0.04"]}, "initial-state_shifts_in_r²SCAN_of_the_cell's_97_O_other_than_a_hydroxyl's": {"mean_change_from_the_perfect_film_of_the_11_within_4_Å_eV": 0.05, "greatest_eV": {"here": 0.99, "at_the_same_sites_in_the_perfect_film": 0.96}, "number_over_+0.8_eV": {"here": 3, "at_the_same_sites_in_the_perfect_film": 1}}, "rough_addition_to_the_shifts_beside_the_defect_if_it_were_alone,_with_no_background_or_free_carriers,_as_a_point_charge_in_the_film's_calculated_static_permittivity_eV": 0.21, "mean_seconds_for_one_hole_on_16_vCPUs,_with_the_last_two_starting_from_r²SCAN's_orbitals": {"the start in PBEsol": 234, "r²SCAN": 396, "LAK": 429, "HSE06": 2689}, "run_times": ["r²SCAN ground state, with core levels and field gradients, in VASP, 2 runs (168 to 169 atoms): 489 to 610 s each on 16 vCPUs (Intel Xeon).", "single points with a core hole in r²SCAN, then LAK, then HSE06, in VASP, 2 runs (169 atoms): 3,602 to 3,900 s each on 16 vCPUs (AMD EPYC).", "LAK ground state, with core levels and field gradients, in VASP (169 atoms): 539 s on 16 vCPUs (AMD EPYC).", "HSE06 ground state, with core levels and field gradients, in VASP (169 atoms): 2,368 s on 16 vCPUs (AMD EPYC)."]}